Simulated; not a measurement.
{"formula": "Tl2PuBr6", "space_group": "P-31m", "property": "effective masses", "method": {"name": "r²SCAN+rVV10 without spin–orbit coupling or phonons, as the bare bands' conductivity masses, averaged over each edge's carriers at 300 K", "program": "The DFT code and BoltzTraP2 26.3.1", "known_error": "We have no test on magnets or on bands as narrow as its electrons', whose masses depend strongly on the functional, and whose real carriers often hop as small polarons."}, "notes": ["A carrier's mass is the harmonic mean over directions.", "The distance to the next band is the least at one k-point, among the states within 0.1 eV of the edge.", "The masses are averaged over magnetic domains.", "The moments are held in their order, which a real crystal may have lost at 300 K. Another order, even of nearly the same energy, can halve or double a heavy mass.", "Values are capped at 50 mₑ. A heavier mass is only rough, and the interpolation's noise can make it far too light.", "In reality an actinide's 5f bands are much changed by spin–orbit coupling and by correlation, which are left out, so the figures for any edge that is made of them are only a rough guide.", "The remaining notes are on the crystal's structure and ground state.", "A partly filled 5f shell has several states in r²SCAN, and a calculation can end in one that is up to 0.1 eV per atom above the lowest, with another gap and another ranking of the magnetic orders.", "r²SCAN puts the filled 5f levels of plutonium too high and the empty ones too low, so the real gap may be much wider than r²SCAN's, as it was by 1.5 to 2 eV in our tests of three dioxides.", "r²SCAN+rVV10 can choose the wrong magnetic order, or give one to a crystal that really has none."], "caution": "Some of these results are doubtful; see the notes after them.", "values": {"electron_mass_mₑ": 32, "electron_masses_by_direction_mₑ": {"in the ab plane": "over 50", "along c": 11}, "electron_density_of_states_mass_mₑ": 12, "effective_density_of_conduction_states_at_300_K_per_cm3": 9.9e+20, "distance_to_the_next_conduction_band_of_its_spin_eV": 0.2, "hole_mass_mₑ": 0.83, "hole_masses_by_direction_mₑ": {"in the ab plane": 0.64, "along c": 2.0}, "hole_density_of_states_mass_mₑ": 0.88, "effective_density_of_valence_states_at_300_K_per_cm3": 2.1e+19, "distance_to_the_next_valence_band_of_its_spin_eV": 0.25}, "structure": {"cell": {"a": 7.903, "c": 6.373}, "sites": [["Tl", "2c", "1/3", "2/3", 0], ["Pu", "1a", 0, 0, 0], ["Br", "6k", 0.2842, 0, 0.2534]], "relaxed_in": "r²SCAN+rVV10", "starting_structure": "a calculated one, made by putting other elements into a structure from the Materials Project or the Crystallography Open Database and relaxing it with the learned potential PET-OMat"}, "ground_state": {"method": "r²SCAN+rVV10", "program": "dft", "energy_above_hull_meV_per_atom": 54, "magnetic_order": "antiferromagnetic", "kind_of_order_is_decided_in_this_method": false}, "notes_on_the_results": {"notes": ["Electrons: 400 mₑ in the ab plane and 11.1 along c, with a harmonic mean of 31.7. Their density-of-states mass, with all bands and valleys, is 11.6 mₑ. At the edge's own wavevector, the next band of its spin lies 0.27 eV higher. Among the states within 0.1 eV of the edge, that vertical distance falls to about 0.20 eV.", "The gap of these bands, 0.59 eV, is well under HSE06's, 1.36, so their edges may be other states than the real ones, or have other shapes.", "The magnetic cell is twice as large as the crystal's primitive cell. That folds the bands, so the next band can be the same one, brought from another wavevector.", "The remaining notes are on the crystal's structure and ground state.", "The crystal lies 54 meV per atom above another structure of this formula, one from Alexandria in space group P2_1/c.", "The ground state's moments on plutonium are the spins alone, without the orbital moments that spin–orbit coupling brings. The real moments on plutonium, and their order, may be quite different, or they may vanish.", "The magnetic order is undecided, since the lowest states are too close to rank with confidence.", "The gap depends on the order: in r²SCAN+rVV10 and on the same k-points, another state, with a net moment of 4.0 μB per formula unit, has a gap that is 0.12 eV narrower."]}, "run_times": {"this_property": ["r²SCAN+rVV10 single point with band energies, 5 runs (18 atoms, 96 k-points, spin-polarised): from 61 s (bands at 32 k-points) to 8.0 min (bands at 320 k-points) on 16 vCPUs, summing to 21 min.", "BoltzTraP2, band interpolation and Boltzmann transport (18 atoms, 12 bands, 424 irreducible k-points): 4 s on 4 vCPUs (Intel Xeon).", "Together these used 5.6 vCPU-hours."]}}